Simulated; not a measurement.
{"formula": "Y2GeO5", "space_group": "P2_1/c", "property": "relaxed structure and formation energy", "method": {"name": "r²SCAN", "program": "dft", "known_error": "On oxides and halides in our tests, it missed measured formation enthalpies by 0.07 eV per atom and volumes by 1% on average. Its competing phases and elements may have used any of our builds. Put on one zero, their energies agreed within 0.13 meV per atom in nine of ten, but about one magnetic run in fifty ended in another state."}, "notes": ["A learned potential took the relaxation's first steps, and DFT finished it. No distortion of lower symmetry was looked for, except any that an order of spins or orbitals brings, so the crystal may be unstable against one.", "The hull is built from a list of measured and predicted phases of these elements, in the same method. Most of those were relaxed by a learned potential and then loosely by DFT, which in a few left the potential's cell as it was.", "In our tests the cohesive energies of 22 transition metals missed by 0.4 eV per atom on average, and a compound carries its elements' errors in proportion.", "A label such as Y1 counts that element's sites, in the structure's order.", "The formation energy is relative to hcp Y (ferromagnetic in r²SCAN, unlike the real metal; the moments lower that metal by about 40 meV per Y atom), diamond Ge and O₂ molecules.", "The relaxed crystal is itself among the listed phases, one from the Materials Project.", "The gap in r²SCAN is typically 20 to 30% too narrow, by our tests."], "structure": {"cell": {"a": 9.33, "b": 6.914, "c": 6.77, "beta": 99.67}, "sites": [["Y", "4e", 0.0303, 0.1193, 0.2299], ["Y", "4e", 0.3496, 0.142, 0.9911], ["Ge", "4e", 0.2993, 0.6009, 0.9911], ["O", "4e", 0.105, 0.1206, 0.918], ["O", "4e", 0.1092, 0.6462, 0.9743], ["O", "4e", 0.2817, 0.0673, 0.2877], ["O", "4e", 0.3617, 0.0717, 0.6724], ["O", "4e", 0.4017, 0.691, 0.4921]], "relaxed_in": "r²SCAN", "before_relaxation": {"source": "a calculated one from the Alexandria database", "space_group": "P2_1/c", "cell": {"a": 9.444, "b": 6.964, "c": 6.859, "beta": 99.13}, "sites": [["Y", "4e", 0.0319, 0.1184, 0.228], ["Y", "4e", 0.3479, 0.1421, 0.9835], ["Ge", "4e", 0.299, 0.6024, 0.9853], ["O", "4e", 0.1044, 0.1212, 0.917], ["O", "4e", 0.1089, 0.6471, 0.967], ["O", "4e", 0.2826, 0.0675, 0.2824], ["O", "4e", 0.3576, 0.0724, 0.6655], ["O", "4e", 0.4029, 0.6897, 0.4894]]}}, "values": {"formation_energy_eV_per_atom": -3.177, "energy_above_hull_meV_per_atom": 0, "cohesive_energy_eV_per_atom": 6.47, "band_gap_eV": 4.61, "gap_is_direct": false, "least_direct_gap_eV": 4.63, "density_g_per_cm3": 5.1, "volume_Å3_per_atom": 13.45, "magnetic_order": "none", "dimensions_of_bonding": 3, "is_polar": false, "nearest_neighbours_Å": {"Ge–O": 1.73, "Y–O": 2.22}, "neighbours": {"Y1": "7 O at 2.22 to 2.57 Å", "Y2": "7 O at 2.23 to 2.46 Å", "Ge": "4 O (1 at 1.73, 1 at 1.74 and 2 at 1.79 Å) [GeO₄, with angles of 94 to 122°]", "O1": "4 Y at 2.22 to 2.33 Å", "O2 and O3": "1 Ge at 1.79 Å and 3 Y at 2.26 to 2.57 Å", "O4 and O5": "1 Ge at 1.73 to 1.74 Å and 2 Y at 2.23 to 2.35 Å"}, "shortest_distances_of_other_pairs_Å": {"Y–Ge": 3.2, "Y–Y": 3.41, "Ge–Ge": 3.96}, "lowest_mixture_of_other_formulas": [{"formula": "Y4GeO8", "space_group": "Pnma", "share_of_atoms": 0.542, "formation_energy_eV_per_atom": -3.446, "structure_is_by_analogy": true}, {"formula": "Y2Ge2O7", "space_group": "Fd-3m", "share_of_atoms": 0.458, "formation_energy_eV_per_atom": -2.854, "structure_is_from": "the Materials Project"}], "energy_above_that_mixture_meV_per_atom": -2}, "measured": ["Measured on Y2GeO5 (phase not stated): density 4.83 g/cm³.", "Measured on Y2GeO5 (C2/c): volume 14.09 Å³/atom (300 K, diffraction)."], "notes_on_the_results": {"notes": ["Through its 7 O, Y1 shares edges with 8 Y and 1 Ge, and corners with 1 Y and 2 Ge. Through its 7 O, Y2 shares edges with 5 Y and 1 Ge, and corners with 1 Y and 4 Ge. Through its 4 O, Ge shares edges with 2 Y, and corners with 6 Y.", "Another structure of this formula, a measured one (COD 2222568) in space group C2/c, lies 1 meV per atom above the crystal, which counts as a tie, and its volume is about 5% larger.", "No moments survive from a start with parallel spins.", "The band gap is indirect, from a point near k = (0.11, 0.42, −0.02) to Γ. The least direct gap lies at Γ. Here k is in the reciprocal axes of the conventional cell."]}, "run_times": {"relaxation_and_ground_state": ["The learned potential PET-MAD, first guess at the structure, which DFT may not use (32 atoms): 17 s on 4 vCPUs (AMD EPYC).", "r²SCAN single point, 2 runs (32 atoms): 11 s (24 k-points, spin-polarised) and 15 s (90 k-points) on 16 vCPUs (AMD EPYC).", "r²SCAN relaxation (32 atoms, 24 k-points, 7 steps): 14 s on 16 vCPUs (AMD EPYC).", "r²SCAN single point with band energies, 3 runs (32 atoms, 24 k-points): from 8 s (bands at 15 k-points) to 20 s (bands at 74 k-points) on 16 vCPUs (AMD EPYC), summing to 38 s.", "Together these used 22 vCPU-minutes."]}}